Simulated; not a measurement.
{"formula": "RhIr2Pt", "space_group": "Pmm2", "property": "Mössbauer parameters", "of": {"nucleus": "193Ir"}, "method": {"name": "r²SCAN", "program": "dft", "known_error": "These runs use's own PAW data, which differ from the ground state's."}, "notes": ["Spin–orbit coupling is left out, which can move the gradients at and beside Ir and Pt. In our tests it moved some heavy elements' by next to nothing, and Bi's in Bi₂Se₃ by over half.", "Where the asymmetry is near 1, the signs and Vzz's axis say little."], "caution": "Some of these results are doubtful; see the notes after them.", "values": {"sites": {"Ir1": {"isomer_shift_mm_per_s": -0.02, "quadrupole_splitting_mm_per_s": 0.46, "Vzz_1e21_V_per_m2": 2.62, "asymmetry": 0.9, "Vzz_axis": "along b"}, "Ir2": {"isomer_shift_mm_per_s": 0.2, "quadrupole_splitting_mm_per_s": -0.12, "Vzz_1e21_V_per_m2": -0.79, "asymmetry": 0.21, "Vzz_axis": "along b"}}, "mean_isomer_shift_mm_per_s": 0.09}, "structure": {"cell": {"a": 2.726, "b": 3.849, "c": 5.463}, "sites": [["Rh", "1a", 0, 0, 0], ["Ir", "1a", 0, 0, 0.4862], ["Ir", "1d", 0.5, 0.5, 0.2477], ["Pt", "1d", 0.5, 0.5, 0.7453]], "relaxed_in": "r²SCAN", "starting_structure": "a calculated one from the Alexandria database"}, "ground_state": {"method": "r²SCAN", "program": "dft", "energy_above_hull_meV_per_atom": 26, "magnetic_order": "none"}, "notes_on_the_results": {"notes": ["The parameters are for atoms at rest. Velocities are for the γ ray of 73 keV. The splitting has the sign of eQVzz, for the ground level's tabulated quadrupole moment Q of +751 mb (Stone, IAEA, INDC(NDS)-0833, 2021). A site's number counts its element's sites in the structure's order.", "At Ir2, a coarser mesh of k-points changes the quadrupole splitting by 0.01 mm/s.", "By Löwdin's projections in the DFT code, Ir1's d orbitals hold 7.86 electrons, and dxy + dx²−y² − (dxz + dyz)/2 − dz² is +0.03, with z along the axis of Vzz; Ir2's d orbitals hold 7.82 electrons, and dxy + dx²−y² − (dxz + dyz)/2 − dz² is +0.01, with z along the axis of Vzz. These counts move charge from anions to cations, so they compare only between sites with like neighbours, and to about 0.03 electron. A positive imbalance makes Vzz more positive, but uneven p orbitals, which aren't counted, often outweigh it.", "The isomer shift is against Ir metal, from the density at the nucleus by a straight line that is fitted to the measured shifts of 7 sites. So few sites make the known error itself unsure, and five of them are complex ions, which we calculated in salts of our own choice."]}, "run_times": {"this_property": ["r²SCAN single point with electric field gradients (4 atoms, 17,052 k-points): 92 s on 16 vCPUs (Intel Xeon).", "r²SCAN single point with electric field gradients on a coarser k-mesh as a check (4 atoms, 6,776 k-points): 39 s on 4 vCPUs (AMD EPYC).", "r²SCAN single point (4 atoms, 3,564 k-points): 64 s on 4 vCPUs (Intel Xeon).", "Together these used 31 vCPU-minutes."]}}